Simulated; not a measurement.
{"formula": "HfPdAu", "space_group": "C2/m", "property": "Bader charges", "method": {"name": "r²SCAN, with Bader's analysis of the density", "program": "our DFT code", "known_error": "In our tests on over 100 crystals, our DFT code's and VASP's mean charges of an element differed by 0.01 e in the median, and by about 0.3 e at most, in perchlorates, where our DFT code's match a calculation with all the electrons."}, "notes": ["A Bader charge is not an oxidation state: in a salt it's usually smaller, and in an alloy it also counts how the atoms share the space.", "Our own script averages the atoms' charges, and gives any maximum of the density on a bond between two like atoms of a non-metal or metalloid to those atoms.", "Electrons between the atoms, as in an electride, count as an atom's unless the density has a maximum there.", "The values leave out spin–orbit coupling."], "values": {"mean_charges_e": {"Hf": 1.86, "Pd": -0.83, "Au": -1.03}, "mean_basin_volumes_Å3": {"Hf": 12.8, "Pd": 18.9, "Au": 21.0}}, "structure": {"cell": {"a": 9.318, "b": 3.497, "c": 6.957, "beta": 111.69}, "sites": [["Hf", "2a", 0, 0, 0], ["Hf", "2c", 0, 0, 0.5], ["Pd", "4i", 0.3402, 0, 0.1687], ["Au", "4i", 0.3339, 0, 0.6713]], "relaxed_in": "r²SCAN", "starting_structure": "a calculated one from the Alexandria database"}, "ground_state": {"method": "r²SCAN", "program": "our DFT code", "energy_above_hull_meV_per_atom": 12, "magnetic_order": "none"}, "notes_on_the_results": {"notes": ["The remaining notes are on the crystal's structure and ground state.", "The crystal lies 12 meV per atom above another structure of this formula, one from OQMD in space group I4mm."]}, "run_times": {"this_property": ["Our DFT code, r²SCAN single point with Bader charges (6 atoms, 945 k-points): 29 s on 4 vCPUs (AMD EPYC)."]}}